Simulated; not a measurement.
{"formula": "NdPO4", "space_group": "P2_1/c", "property": "permittivity and refractive index", "units": {}, "notes": ["The starting structure is a measured one from the Crystallography Open Database, with 24 atoms in the primitive cell.", "Our PAW files hold the 4f electrons of Nd in the core, as those of a trivalent ion, so its 4f moments and levels are left out unless a method treats that shell by name.", "A method without structure_from relaxed the crystal itself. Its time sums all of its runs on this crystal, with any search of magnetic orders. A method with structure_from starts from that ground state, whose runs its time leaves out, and so does one with relaxed_again_from, which then relaxes the crystal by its own method. Runs on elements and free atoms, which many crystals share, are mostly left out too. Machines differ, so like runs' times can differ severalfold. K-points are counted before symmetry."], "notes_on_several_methods": [{"methods": ["B3LYP", "HSE06", "HSE06+D3", "HSEsol", "PBE0", "r²SCAN0", "r²SCANh"], "note": "The force constants come from a coarser k-mesh than usual, and are corrected by the change that r²SCAN shows between the two."}], "calculated": {"the local density approximation": [{"method": "LDA", "program": "our DFT code", "structure_from": "LDA", "calculation": "the dielectric response", "qualified_as": {"refractive index": "of the electrons alone, at long wavelengths", "birefringence": "of the electrons alone, at long wavelengths; in size"}, "values": {"static permittivity": 10.7, "electronic permittivity": 3.59, "refractive index": 1.89, "birefringence": 0.0755}, "details": {"static permittivity": "a mean over directions, with 12.6 along a, 9.5 across it in the plane of a and b, and 10.1 normal to that of the calculated P2_1/c cell", "electronic permittivity": "a mean over directions, with 3.77 along a, 3.49 across it in the plane of a and b, and 3.5 normal to that of the calculated P2_1/c cell", "refractive index": "a mean over directions, with 1.94 along a, 1.87 across it in the plane of a and b, and 1.87 normal to that of the calculated P2_1/c cell"}, "vCPU_hours": 1.1, "longest_run": "Our DFT code, LDA DFPT Γ-point phonons, permittivity and Born charges with their ground state (24 atoms, 36 k-points): 4.0 min on 16 vCPUs (Intel Xeon)"}], "GGAs": [{"method": "BLYP", "program": "our DFT code", "structure_from": "BLYP", "calculation": "the dielectric response", "qualified_as": {"refractive index": "of the electrons alone, at long wavelengths", "birefringence": "of the electrons alone, at long wavelengths; in size"}, "values": {"static permittivity": 12.4, "electronic permittivity": 3.41, "refractive index": 1.85, "birefringence": 0.0833}, "details": {"static permittivity": "a mean over directions, with 14.2 along a, 11.2 across it in the plane of a and b, and 11.8 normal to that of the calculated P2_1/c cell", "electronic permittivity": "a mean over directions, with 3.61 along a, 3.31 across it in the plane of a and b, and 3.3 normal to that of the calculated P2_1/c cell", "refractive index": "a mean over directions, with 1.9 along a, 1.82 across it in the plane of a and b, and 1.82 normal to that of the calculated P2_1/c cell"}, "vCPU_hours": 0.68, "longest_run": "Our DFT code, BLYP DFPT Γ-point phonons, permittivity and Born charges with their ground state (24 atoms, 36 k-points): 2.5 min on 16 vCPUs (AMD EPYC)"}, {"method": "PBE", "program": "our DFT code", "structure_from": "PBE", "calculation": "the dielectric response", "qualified_as": {"refractive index": "of the electrons alone, at long wavelengths", "birefringence": "of the electrons alone, at long wavelengths; in size"}, "values": {"static permittivity": 12.1, "electronic permittivity": 3.5, "refractive index": 1.87, "birefringence": 0.083}, "details": {"static permittivity": "a mean over directions, with 14.1 along a, 10.9 across it in the plane of a and b, and 11.5 normal to that of the calculated P2_1/c cell", "electronic permittivity": "a mean over directions, with 3.7 along a, 3.4 across it in the plane of a and b, and 3.39 normal to that of the calculated P2_1/c cell", "refractive index": "a mean over directions, with 1.92 along a, 1.84 across it in the plane of a and b, and 1.84 normal to that of the calculated P2_1/c cell"}, "vCPU_hours": 1.1, "longest_run": "Our DFT code, PBE DFPT Γ-point phonons, permittivity and Born charges with their ground state (24 atoms, 36 k-points): 4.3 min on 16 vCPUs (Intel Xeon)"}, {"method": "PBEsol", "program": "our DFT code", "structure_from": "PBEsol", "calculation": "the dielectric response", "qualified_as": {"refractive index": "of the electrons alone, at long wavelengths", "birefringence": "of the electrons alone, at long wavelengths; in size"}, "values": {"static permittivity": 11.4, "electronic permittivity": 3.58, "refractive index": 1.89, "birefringence": 0.0794}, "details": {"static permittivity": "a mean over directions, with 13.3 along a, 10.1 across it in the plane of a and b, and 10.7 normal to that of the calculated P2_1/c cell", "electronic permittivity": "a mean over directions, with 3.77 along a, 3.47 across it in the plane of a and b, and 3.48 normal to that of the calculated P2_1/c cell", "refractive index": "a mean over directions, with 1.94 along a, 1.86 across it in the plane of a and b, and 1.87 normal to that of the calculated P2_1/c cell"}, "vCPU_hours": 0.57, "longest_run": "Our DFT code, PBEsol DFPT Γ-point phonons, permittivity and Born charges with their ground state (24 atoms, 36 k-points): 2.1 min on 16 vCPUs (AMD EPYC)"}, {"method": "revPBE", "program": "our DFT code", "structure_from": "revPBE", "calculation": "the dielectric response", "qualified_as": {"refractive index": "of the electrons alone, at long wavelengths", "birefringence": "of the electrons alone, at long wavelengths; in size"}, "values": {"static permittivity": 13.0, "electronic permittivity": 3.46, "refractive index": 1.86, "birefringence": 0.0901}, "details": {"static permittivity": "a mean over directions, with 14.8 along a, 11.7 across it in the plane of a and b, and 12.5 normal to that of the calculated P2_1/c cell", "electronic permittivity": "a mean over directions, with 3.68 along a, 3.36 across it in the plane of a and b, and 3.34 normal to that of the calculated P2_1/c cell", "refractive index": "a mean over directions, with 1.92 along a, 1.83 across it in the plane of a and b, and 1.83 normal to that of the calculated P2_1/c cell"}, "vCPU_hours": 0.77, "longest_run": "Our DFT code, revPBE DFPT Γ-point phonons, permittivity and Born charges with their ground state (24 atoms, 36 k-points): 2.9 min on 16 vCPUs (AMD EPYC)"}, {"method": "RPBE", "program": "our DFT code", "structure_from": "RPBE", "calculation": "the dielectric response", "qualified_as": {"refractive index": "of the electrons alone, at long wavelengths", "birefringence": "of the electrons alone, at long wavelengths; in size"}, "values": {"static permittivity": 13.4, "electronic permittivity": 3.44, "refractive index": 1.86, "birefringence": 0.0933}, "details": {"static permittivity": "a mean over directions, with 15 along a, 12.1 across it in the plane of a and b, and 13 normal to that of the calculated P2_1/c cell", "electronic permittivity": "a mean over directions, with 3.67 along a, 3.34 across it in the plane of a and b, and 3.32 normal to that of the calculated P2_1/c cell", "refractive index": "a mean over directions, with 1.92 along a, 1.83 across it in the plane of a and b, and 1.82 normal to that of the calculated P2_1/c cell"}, "vCPU_hours": 0.6, "longest_run": "Our DFT code, RPBE DFPT Γ-point phonons, permittivity and Born charges with their ground state (24 atoms, 36 k-points): 2.2 min on 16 vCPUs (AMD EPYC)"}], "GGAs with dispersion forces": [{"method": "PBE+D3", "program": "our DFT code", "structure_from": "PBE+D3", "calculation": "the dielectric response", "qualified_as": {"refractive index": "of the electrons alone, at long wavelengths", "birefringence": "of the electrons alone, at long wavelengths; in size"}, "values": {"static permittivity": 11.5, "electronic permittivity": 3.52, "refractive index": 1.88, "birefringence": 0.0785}, "details": {"static permittivity": "a mean over directions, with 13.6 along a, 10.2 across it in the plane of a and b, and 10.8 normal to that of the calculated P2_1/c cell", "electronic permittivity": "a mean over directions, with 3.72 along a, 3.42 across it in the plane of a and b, and 3.43 normal to that of the calculated P2_1/c cell", "refractive index": "a mean over directions, with 1.93 along a, 1.85 across it in the plane of a and b, and 1.85 normal to that of the calculated P2_1/c cell"}, "vCPU_hours": 1.3, "longest_run": "Our DFT code, PBE+D3 DFPT Γ-point phonons, permittivity and Born charges with their ground state (24 atoms, 36 k-points): 5.0 min on 16 vCPUs (Intel Xeon)"}, {"method": "revPBE+D3", "program": "our DFT code", "structure_from": "revPBE+D3", "calculation": "the dielectric response", "qualified_as": {"refractive index": "of the electrons alone, at long wavelengths", "birefringence": "of the electrons alone, at long wavelengths; in size"}, "values": {"static permittivity": 11.7, "electronic permittivity": 3.51, "refractive index": 1.87, "birefringence": 0.0772}, "details": {"static permittivity": "a mean over directions, with 13.8 along a, 10.3 across it in the plane of a and b, and 10.9 normal to that of the calculated P2_1/c cell", "electronic permittivity": "a mean over directions, with 3.7 along a, 3.41 across it in the plane of a and b, and 3.42 normal to that of the calculated P2_1/c cell", "refractive index": "a mean over directions, with 1.92 along a, 1.85 across it in the plane of a and b, and 1.85 normal to that of the calculated P2_1/c cell"}, "vCPU_hours": 0.68, "longest_run": "Our DFT code, revPBE+D3 DFPT Γ-point phonons, permittivity and Born charges with their ground state (24 atoms, 36 k-points): 2.5 min on 16 vCPUs (AMD EPYC)"}], "meta-GGAs": [{"method": "r²SCAN", "program": "our DFT code", "structure_from": "r²SCAN", "calculation": "the dielectric response", "qualified_as": {"refractive index": "of the electrons alone, at long wavelengths", "birefringence": "of the electrons alone, at long wavelengths; in size"}, "values": {"static permittivity": 10.8, "electronic permittivity": 3.31, "refractive index": 1.82, "birefringence": 0.0696}, "details": {"static permittivity": "a mean over directions, with 12.5 along a, 9.66 across it in the plane of a and b, and 10.2 normal to that of the calculated P2_1/c cell", "electronic permittivity": "a mean over directions, with 3.48 along a, 3.22 across it in the plane of a and b, and 3.23 normal to that of the calculated P2_1/c cell", "refractive index": "a mean over directions, with 1.86 along a, 1.79 across it in the plane of a and b, and 1.8 normal to that of the calculated P2_1/c cell"}, "vCPU_hours": 2.4, "longest_run": "Our DFT code, r²SCAN DFPT Γ-point phonons, permittivity and Born charges with their ground state (24 atoms, 36 k-points): 8.9 min on 16 vCPUs (Intel Xeon)"}, {"method": "r²SCAN", "program": "VASP 6.6.1", "structure_from": "r²SCAN", "calculation": "the dielectric response", "qualified_as": {"refractive index": "of the electrons alone, at long wavelengths", "birefringence": "of the electrons alone, at long wavelengths; in size"}, "notes": ["VASP calculated the response to a field from finite fields, and the vibrations at Γ from displacements in r²SCAN, for the crystal as our DFT code relaxed it."], "values": {"static permittivity": 10.9, "electronic permittivity": 3.31, "refractive index": 1.82, "birefringence": 0.069}, "details": {"static permittivity": "a mean over directions, with 12.6 along a, 9.77 across it in the plane of a and b, and 10.3 normal to that of the calculated P2_1/c cell", "electronic permittivity": "a mean over directions, with 3.47 along a, 3.22 across it in the plane of a and b, and 3.23 normal to that of the calculated P2_1/c cell", "refractive index": "a mean over directions, with 1.86 along a, 1.79 across it in the plane of a and b, and 1.8 normal to that of the calculated P2_1/c cell"}}, {"method": "r²SCAN", "program": "our DFT code", "structure_from": "r²SCAN+rVV10", "calculation": "the dielectric response", "qualified_as": {"refractive index": "of the electrons alone, at long wavelengths", "birefringence": "of the electrons alone, at long wavelengths; in size"}, "values": {"electronic permittivity": 3.32, "refractive index": 1.82, "birefringence": 0.0678}, "details": {"electronic permittivity": "a mean over directions, with 3.49 along a, 3.24 across it in the plane of a and b, and 3.25 normal to that of the calculated P2_1/c cell", "refractive index": "a mean over directions, with 1.87 along a, 1.8 across it in the plane of a and b, and 1.8 normal to that of the calculated P2_1/c cell"}, "vCPU_hours": 4.3, "longest_run": "Our DFT code, r²SCAN+rVV10 finite-difference Γ-point phonons with their ground state (24 atoms, 36 k-points): 15 min on 16 vCPUs (AMD EPYC)", "time_is_shared_with": ["r²SCAN+rVV10"]}, {"method": "r²SCAN", "program": "our DFT code", "structure_from": "r²SCAN+D4", "calculation": "the dielectric response", "qualified_as": {"refractive index": "of the electrons alone, at long wavelengths", "birefringence": "of the electrons alone, at long wavelengths; in size"}, "values": {"electronic permittivity": 3.32, "refractive index": 1.82, "birefringence": 0.0685}, "details": {"electronic permittivity": "a mean over directions, with 3.48 along a, 3.23 across it in the plane of a and b, and 3.24 normal to that of the calculated P2_1/c cell", "refractive index": "a mean over directions, with 1.87 along a, 1.8 across it in the plane of a and b, and 1.8 normal to that of the calculated P2_1/c cell"}, "vCPU_hours": 1.0, "longest_run": "Our DFT code, r²SCAN+D4 finite-difference Γ-point phonons with their ground state (24 atoms, 36 k-points): 3.0 min on 16 vCPUs (AMD EPYC)", "time_is_shared_with": ["r²SCAN+D4"]}, {"method": "r²SCAN+D3", "program": "our DFT code", "structure_from": "r²SCAN+D3", "calculation": "the dielectric response", "qualified_as": {"refractive index": "of the electrons alone, at long wavelengths", "birefringence": "of the electrons alone, at long wavelengths; in size"}, "values": {"static permittivity": 10.6, "electronic permittivity": 3.32, "refractive index": 1.82, "birefringence": 0.0683}, "details": {"static permittivity": "a mean over directions, with 12.3 along a, 9.46 across it in the plane of a and b, and 10 normal to that of the calculated P2_1/c cell", "electronic permittivity": "a mean over directions, with 3.48 along a, 3.23 across it in the plane of a and b, and 3.24 normal to that of the calculated P2_1/c cell", "refractive index": "a mean over directions, with 1.87 along a, 1.8 across it in the plane of a and b, and 1.8 normal to that of the calculated P2_1/c cell"}, "vCPU_hours": 1.3, "longest_run": "Our DFT code, r²SCAN+D3 DFPT Γ-point phonons, permittivity and Born charges with their ground state (24 atoms, 36 k-points): 5.0 min on 16 vCPUs (AMD EPYC)"}, {"method": "r²SCAN+D4", "program": "our DFT code", "structure_from": "r²SCAN+D4", "calculation": "the dielectric response", "values": {"static permittivity": 10.6}, "details": {"static permittivity": "a mean over directions, with 12.4 along a, 9.49 across it in the plane of a and b, and 10.1 normal to that of the calculated P2_1/c cell"}, "vCPU_hours": 1.0, "longest_run": "Our DFT code, r²SCAN+D4 finite-difference Γ-point phonons with their ground state (24 atoms, 36 k-points): 3.0 min on 16 vCPUs (AMD EPYC)", "time_is_shared_with": ["r²SCAN"]}, {"method": "r²SCAN+rVV10", "program": "our DFT code", "structure_from": "r²SCAN+rVV10", "calculation": "the dielectric response", "values": {"static permittivity": 10.5}, "details": {"static permittivity": "a mean over directions, with 12.3 along a, 9.39 across it in the plane of a and b, and 9.99 normal to that of the calculated P2_1/c cell"}, "vCPU_hours": 4.3, "longest_run": "Our DFT code, r²SCAN+rVV10 finite-difference Γ-point phonons with their ground state (24 atoms, 36 k-points): 15 min on 16 vCPUs (AMD EPYC)", "time_is_shared_with": ["r²SCAN"]}], "hybrid functionals": [{"method": "B3LYP", "program": "our DFT code", "structure_from": "B3LYP", "calculation": "the dielectric response", "qualified_as": {"refractive index": "of the electrons alone, at long wavelengths", "birefringence": "of the electrons alone, at long wavelengths; in size"}, "values": {"static permittivity": 11.2, "electronic permittivity": 3.13, "refractive index": 1.77, "birefringence": 0.0657}, "details": {"static permittivity": "a mean over directions, with 12.8 along a, 10.1 across it in the plane of a and b, and 10.6 normal to that of the calculated P2_1/c cell", "electronic permittivity": "a mean over directions, with 3.28 along a, 3.05 across it in the plane of a and b, and 3.05 normal to that of the calculated P2_1/c cell", "refractive index": "a mean over directions, with 1.81 along a, 1.75 across it in the plane of a and b, and 1.75 normal to that of the calculated P2_1/c cell"}, "vCPU_hours": 11, "longest_run": "Our DFT code, B3LYP DFPT Γ-point phonons with their ground state (24 atoms, 12 k-points): 24 min on 16 vCPUs (AMD EPYC)"}, {"method": "HSE06", "program": "our DFT code", "structure_from": "HSE06", "calculation": "the dielectric response", "qualified_as": {"refractive index": "of the electrons alone, at long wavelengths", "birefringence": "of the electrons alone, at long wavelengths; in size"}, "values": {"static permittivity": 11.0, "electronic permittivity": 3.17, "refractive index": 1.78, "birefringence": 0.0676}, "details": {"static permittivity": "a mean over directions, with 12.7 along a, 9.88 across it in the plane of a and b, and 10.4 normal to that of the calculated P2_1/c cell", "electronic permittivity": "a mean over directions, with 3.32 along a, 3.09 across it in the plane of a and b, and 3.08 normal to that of the calculated P2_1/c cell", "refractive index": "a mean over directions, with 1.82 along a, 1.76 across it in the plane of a and b, and 1.76 normal to that of the calculated P2_1/c cell"}, "vCPU_hours": 11, "longest_run": "Our DFT code, HSE06 DFPT Γ-point phonons with their ground state (24 atoms, 12 k-points): 29 min on 16 vCPUs (Intel Xeon)"}, {"method": "HSE06+D3", "program": "our DFT code", "structure_from": "HSE06+D3", "calculation": "the dielectric response", "qualified_as": {"refractive index": "of the electrons alone, at long wavelengths", "birefringence": "of the electrons alone, at long wavelengths; in size"}, "values": {"static permittivity": 10.4, "electronic permittivity": 3.2, "refractive index": 1.79, "birefringence": 0.0627}, "details": {"static permittivity": "a mean over directions, with 12.1 along a, 9.29 across it in the plane of a and b, and 9.84 normal to that of the calculated P2_1/c cell", "electronic permittivity": "a mean over directions, with 3.35 along a, 3.12 across it in the plane of a and b, and 3.12 normal to that of the calculated P2_1/c cell", "refractive index": "a mean over directions, with 1.83 along a, 1.77 across it in the plane of a and b, and 1.77 normal to that of the calculated P2_1/c cell"}, "vCPU_hours": 11, "longest_run": "Our DFT code, HSE06+D3 DFPT Γ-point phonons with their ground state (24 atoms, 12 k-points): 28 min on 16 vCPUs (Intel Xeon)"}, {"method": "HSEsol", "program": "our DFT code", "structure_from": "HSEsol", "calculation": "the dielectric response", "qualified_as": {"refractive index": "of the electrons alone, at long wavelengths", "birefringence": "of the electrons alone, at long wavelengths; in size"}, "values": {"static permittivity": 10.4, "electronic permittivity": 3.22, "refractive index": 1.79, "birefringence": 0.0647}, "details": {"static permittivity": "a mean over directions, with 12.1 along a, 9.32 across it in the plane of a and b, and 9.86 normal to that of the calculated P2_1/c cell", "electronic permittivity": "a mean over directions, with 3.37 along a, 3.14 across it in the plane of a and b, and 3.14 normal to that of the calculated P2_1/c cell", "refractive index": "a mean over directions, with 1.84 along a, 1.77 across it in the plane of a and b, and 1.77 normal to that of the calculated P2_1/c cell"}, "vCPU_hours": 9.6, "longest_run": "Our DFT code, HSEsol DFPT Γ-point phonons with their ground state (24 atoms, 12 k-points): 20 min on 16 vCPUs (AMD EPYC)"}, {"method": "PBE0", "program": "our DFT code", "structure_from": "PBE0", "calculation": "the dielectric response", "qualified_as": {"refractive index": "of the electrons alone, at long wavelengths", "birefringence": "of the electrons alone, at long wavelengths; in size"}, "values": {"static permittivity": 10.9, "electronic permittivity": 3.16, "refractive index": 1.78, "birefringence": 0.0664}, "details": {"static permittivity": "a mean over directions, with 12.5 along a, 9.77 across it in the plane of a and b, and 10.3 normal to that of the calculated P2_1/c cell", "electronic permittivity": "a mean over directions, with 3.32 along a, 3.08 across it in the plane of a and b, and 3.08 normal to that of the calculated P2_1/c cell", "refractive index": "a mean over directions, with 1.82 along a, 1.76 across it in the plane of a and b, and 1.75 normal to that of the calculated P2_1/c cell"}, "vCPU_hours": 14, "longest_run": "Our DFT code, PBE0 DFPT Γ-point phonons with their ground state (24 atoms, 12 k-points): 36 min on 16 vCPUs (Intel Xeon)"}, {"method": "r²SCAN0", "program": "our DFT code", "structure_from": "r²SCAN0", "calculation": "the dielectric response", "qualified_as": {"refractive index": "of the electrons alone, at long wavelengths", "birefringence": "of the electrons alone, at long wavelengths; in size"}, "values": {"static permittivity": 10.1, "electronic permittivity": 3.07, "refractive index": 1.75, "birefringence": 0.0586}, "details": {"static permittivity": "a mean over directions, with 11.7 along a, 9.09 across it in the plane of a and b, and 9.62 normal to that of the calculated P2_1/c cell", "electronic permittivity": "a mean over directions, with 3.21 along a, 3 across it in the plane of a and b, and 3 normal to that of the calculated P2_1/c cell", "refractive index": "a mean over directions, with 1.79 along a, 1.73 across it in the plane of a and b, and 1.73 normal to that of the calculated P2_1/c cell"}, "vCPU_hours": 16, "longest_run": "Our DFT code, r²SCAN0 DFPT Γ-point phonons with their ground state (24 atoms, 12 k-points): 42 min on 16 vCPUs (Intel Xeon)"}, {"method": "r²SCANh", "program": "our DFT code", "structure_from": "r²SCANh", "calculation": "the dielectric response", "qualified_as": {"refractive index": "of the electrons alone, at long wavelengths", "birefringence": "of the electrons alone, at long wavelengths; in size"}, "values": {"static permittivity": 10.5, "electronic permittivity": 3.19, "refractive index": 1.79, "birefringence": 0.0663}, "details": {"static permittivity": "a mean over directions, with 12.2 along a, 9.41 across it in the plane of a and b, and 9.94 normal to that of the calculated P2_1/c cell", "electronic permittivity": "a mean over directions, with 3.35 along a, 3.12 across it in the plane of a and b, and 3.11 normal to that of the calculated P2_1/c cell", "refractive index": "a mean over directions, with 1.83 along a, 1.77 across it in the plane of a and b, and 1.76 normal to that of the calculated P2_1/c cell"}, "vCPU_hours": 9.2, "longest_run": "Our DFT code, r²SCANh DFPT Γ-point phonons with their ground state (24 atoms, 12 k-points): 20 min on 16 vCPUs (AMD EPYC)"}]}}